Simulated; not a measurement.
{"formula": "Y3AuS6", "space_group": "P-1", "property": "orbital make-up of the electronic states", "method": {"name": "r²SCAN, with Löwdin's projections of the states", "program": "our DFT code", "known_error": "In our tests on 61 crystals, our DFT code and VASP agreed within 0.05 eV on a centre and 1 point on a share nine times in ten, but another choice of orbitals often changes a share by 10 to 60% of itself, and typically moves a centre by 0.1 eV, or by 0.3 for an early metal's d and 0.7 for a metal's p."}, "notes": ["Our DFT code projects the states on free atoms' orbitals, made orthogonal by Löwdin's method, and our own script averages over energy, so counts and shares are approximate.", "A shell's centre is the mean energy of the middle 80% of its filled states, over all its element's atoms, and its marks are the means around their 10% and 90% points. Its count includes its share of the bonds, so a formally empty shell has one too.", "Energies are from the valence-band top, and states are counted down to −12 eV, or −17 for Y 4d and S 3p. A shell may have gaps between its marks, so its centre is a mean and needn't be a level. Weight in a distant band can pull a mark far out, and the centre too.", "The shares of the highest filled and the lowest empty state are means over any states that are degenerate with them. Those within 0.3 eV can differ, since a flatter band nearby can outweigh that state.", "The rest of the states lies in shells that aren't named, such as most elements' outer s, or in no orbital, as between the atoms. Most metals' empty p shells aren't projected on, so their neighbours' counts and shares take in part of that weight.", "The d shell of Y is wide enough to take in part of the neighbours' states, so its weight in the filled states can be too high.", "These states are calculated without spin–orbit coupling, which would split Au 5d."], "values": {"filled_shells": {"Y 4d": {"electrons_per_atom": 1.7, "centre_eV": null, "lower_mark_eV": null, "upper_mark_eV": -0.9}, "Au 5d": {"electrons_per_atom": 9.1, "centre_eV": -4.48, "lower_mark_eV": -5.8, "upper_mark_eV": -2.1}, "S 3p": {"electrons_per_atom": 4.7, "centre_eV": -2.06, "lower_mark_eV": -4.5, "upper_mark_eV": -0.6}}, "shares_within_0.3_eV_of_the_valence_band_top_percent": {"S 3p": 91, "Y 4d": 5, "Au 5d": 2, "the rest": 3}, "shares_within_0.3_eV_of_the_conduction_band_bottom_percent": {"S 3p": 50, "Au 5d": 21, "Y 4d": 18, "the rest": 10}, "shares_of_the_highest_filled_state_percent": {"S 3p": 93, "Y 4d": 5, "the rest": 2}, "shares_of_the_lowest_empty_state_percent": {"S 3p": 44, "Y 4d": 24, "Au 5d": 21, "the rest": 11}}, "structure": {"cell": {"a": 4.182, "b": 6.691, "c": 8.486, "alpha": 88.7, "beta": 77.9, "gamma": 84.34}, "sites": [["Y", "1a", 0, 0, 0], ["Y", "2i", 0.3682, 0.5468, 0.2701], ["Au", "1b", 0, 0, 0.5], ["S", "2i", 0.1565, 0.6773, 0.5981], ["S", "2i", 0.172, 0.1694, 0.7052], ["S", "2i", 0.4436, 0.2635, 0.0324]], "relaxed_in": "r²SCAN", "starting_structure": "a calculated one from the Open Quantum Materials Database"}, "ground_state": {"method": "r²SCAN", "program": "our DFT code", "energy_above_hull_meV_per_atom": 66, "magnetic_order": "none"}, "notes_on_the_results": {"notes": ["Part of Y 4d lies far down, among the s bands, which pull its lower mark down to −11.8 eV, and can pull its centre too, which comes out at −3.40 eV, so neither is given as a value.", "The remaining notes are on the crystal's structure and ground state.", "At its size, the gap in r²SCAN is typically 20 to 40% too narrow, by our tests, and can be under half the real one."]}, "run_times": {"this_property": ["Our DFT code, r²SCAN single point with density of states (10 atoms, 140 k-points, 882-point k-mesh for the density of states): 38 s on 16 vCPUs (AMD EPYC)."]}}